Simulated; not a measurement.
{"formula": "As2O3", "space_group": "P2_1/c", "property": "relaxed structure and ground state", "method": {"name": "BEEF-vdW", "program": "VASP 6.6.1", "in_general": "The crystal is relaxed with density functional theory in VASP, a plane-wave PAW code, using BEEF-vdW, a nonlocal van der Waals functional that was trained on molecules, solids and surfaces, with spin. DFT starts from a learned potential's guess (PET-MAD or PET-OMat) where that lies near the starting structure, and from the starting structure too where the guess goes far. A few collinear magnetic orders are tried wherever a moment survives, and the relaxation keeps the starting symmetry unless such an order lowers it. All this is at 0 K, for perfectly ordered crystals, without zero-point energy, spin–orbit coupling or a Hubbard U. VASP gives the energies, forces and stresses, and our own optimiser moves the atoms and the cell, with the stress corrected for the finite cutoff."}, "values": {"volume_Å3_per_atom": 18.88, "density_g_per_cm3": 3.48, "formation_energy_eV_per_atom": -1.201, "band_gap_eV": 4.13, "least_direct_gap_eV": 4.26, "magnetic_order": "none"}, "structure": {"cell": {"a": 4.719, "b": 14.026, "c": 7.221, "beta": 127.8}, "sites": [["As", "4e", 0.1259, 0.1574, 0.1243], ["As", "4e", 0.271, 0.1098, 0.7449], ["O", "4e", 0.0061, 0.6151, 0.6593], ["O", "4e", 0.1262, 0.2158, 0.5661], ["O", "4e", 0.3288, 0.6486, 0.4694]], "relaxed_in": "BEEF-vdW", "starting_structure": "a measured one from the Crystallography Open Database", "before_relaxation": {"space_group": "P2_1/c", "cell": {"a": 4.53, "b": 12.99, "c": 6.698, "beta": 128.56}, "sites": [["As", "4e", 0.1459, 0.1496, 0.1416], ["As", "4e", 0.2846, 0.1017, 0.7423], ["O", "4e", 0.01, 0.6025, 0.6613], ["O", "4e", 0.1271, 0.219, 0.5647], ["O", "4e", 0.3156, 0.6381, 0.4608]]}}, "measured": ["Measured at an unlisted temperature: a = 4.530 Å, b = 12.990 Å, c = 6.698 Å and β = 128.56° (Pertlik, Monatshefte für Chemie - Chemical Monthly, 1978; COD 9009693). The relaxed volume is 22.5% larger. In the measured cell, the relaxed fractional coordinates put every atom within 0.17 Å of its measured place."], "notes_on_the_results": {"notes": ["Relaxed As₂O₃: space group P2_1/c, 20 atoms in the primitive cell, 18.88 Å³ per atom, 3.48 g/cm³", "Neighbours: As1 has 3 O (1 at 1.82, 1 at 1.83 and 1 at 1.84 Å) [AsO₃ trigonal pyramid]. As2 has 3 O (1 at 1.81, 1 at 1.82 and 1 at 1.83 Å) [AsO₃ trigonal pyramid]. O1 has 2 As at 1.82 and 1.84 Å (127° apart). O2 has 2 As at 1.81 and 1.83 Å (134° apart). O3 has 2 As at 1.82 and 1.83 Å (127° apart).", "The strongest bonds, judged by their lengths, form layers, and the shortest contact between those is As–O at 3.89 Å.", "Formation energy: −1.201 eV per atom, from grey As (space group R-3m) and O₂ molecules.", "Magnetism: no moments survive from a start with parallel spins.", "Band gap (BEEF-vdW): 4.13 eV, indirect, from the zone-boundary point k = (0, 0.5, 0) to a point near k = (0.3, 0, −0.61). The least direct gap is 4.26 eV, at a point near k = (0.24, 0, −0.54). Here k is in the reciprocal axes of the conventional cell."]}, "run_times": {"this_calculation": ["VASP, BEEF-vdW single point (20 atoms, 16 k-points, spin-polarised, light settings): 98 s on 32 vCPUs (Intel Xeon).", "The learned potential PET-OMat, finite-difference Hessian to precondition DFT's relaxation, 2 runs (20 atoms): 12 s each on 4 vCPUs (AMD EPYC).", "VASP, BEEF-vdW relaxation, 2 runs (20 atoms): 6.0 min (64 k-points, 3 steps) and 15 min (16 k-points, 10 steps) on 32 vCPUs.", "VASP, BEEF-vdW single point with band energies (20 atoms, 24 k-points, bands at 134 k-points): 5.4 min on 32 vCPUs (AMD EPYC).", "Together these used 15 vCPU-hours."]}}